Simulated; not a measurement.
{"formula": "Rb2SeCl4", "space_group": "I4/mmm", "property": "Bader charges", "method": {"name": "r²SCAN+rVV10, with Bader's analysis of the density", "program": "our DFT code", "known_error": "In our tests on over 100 crystals, our DFT code's and VASP's mean charges of an element differed by 0.01 e in the median, and by about 0.3 e at most, in perchlorates, where our DFT code's match a calculation with all the electrons."}, "notes": ["A Bader charge is not an oxidation state: in a salt it's usually smaller, and in an alloy it also counts how the atoms share the space.", "Our own script averages the atoms' charges, and gives any maximum of the density on a bond between two like atoms of a non-metal or metalloid to those atoms.", "The remaining notes are on the crystal's structure and ground state.", "The gap of a halide in r²SCAN+rVV10 is typically 25 to 35% too narrow, by our tests."], "values": {"mean_charges_e": {"Rb": 0.87, "Se": 0.59, "Cl": -0.58}, "mean_basin_volumes_Å3": {"Rb": 27.2, "Se": 27.2, "Cl": 32.4}}, "structure": {"cell": {"a": 7.21, "c": 8.588}, "sites": [["Rb", "4d", 0, 0.5, 0.25], ["Se", "2a", 0, 0, 0], ["Cl", "8h", 0.2415, 0.2415, 0]], "relaxed_in": "r²SCAN+rVV10", "starting_structure": "a calculated one from the Alexandria database"}, "ground_state": {"method": "r²SCAN+rVV10", "program": "our DFT code", "energy_above_hull_meV_per_atom": 44, "magnetic_order": "none"}, "notes_on_the_results": {"notes": ["The basins leave out 5% of the cell, where the density is under 0.001 electrons per bohr³."]}, "run_times": {"this_property": ["Our DFT code, r²SCAN+rVV10 single point with Bader charges (7 atoms, 192 k-points): 16 s on 4 vCPUs (Intel Xeon)."]}}